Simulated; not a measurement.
{"what": "The least recoil energy that knocks Zr off a surface, as in sputtering and in the ion step of plasma atomic layer etching", "surface": "fluorinated monoclinic ZrO₂(001), with 7.5 bridging F per nm²", "kick": "It's given to the Zr atom, along the outward normal.", "series": "Other records change the material, its ending, the modifier, its coverage, the kicked atoms or the angle.", "method": "Born–Oppenheimer molecular dynamics in plane-wave PAW DFT, with r²SCAN in VASP, a cutoff of 400 eV and no dipole correction. It has Γ alone, Gaussian smearing of 0.08 eV, whose free energy it follows, and the PAW files F, O and Zr_sv.", "search": "The kicked atoms are given one common velocity, and the rest start still, at 0 K. Velocity Verlet moves them on VASP's forces, with no thermostat and a time step that keeps each move under about 0.1 Å. As bonds stretch, the electrons are solved again from spin-polarised starts, and a lower state is taken. A trial near the threshold then goes back to about where that state became the lower. The energy that it still gains is added to the outward motion of the kicked atoms and their ligands. A trial ends once the leading atom has turned back, or has come clear, with whatever it carries, by 2.5 Å more than the covalent radii's sum and at least 4 Å, or by 0.8 Å less once it's over the whole slab and pulled by under 0.2 eV/Å. One that does neither in 1.6 ps or 700 steps, or that nears the slab's next image, counts as not leaving. One that is clear counts as leaving if it has energy to spare. That is its kinetic energy along the normal, less the binding that remains and the numerical drift of the total energy, of which a hot molecule, or one with atoms that weren't kicked, is charged only its rise's share. The binding comes from the slab and the fragment calculated apart, each neutral and as it stands. Kicks are tried until one that takes it off and one that doesn't lie within 6%. That assumes that a stronger kick never does less, which can fail where the atom runs into others or can take them with it. Where that seemed likely, a weaker kick was tried too.", "limits": "This is one site and one direction, and counts only the first flight. What leaves is taken to be neutral, and the electrons stay in their lowest state that was found. Their total spin is free to change, which a real flight may be too quick for, and would then cost more. There are no vibrations, which would spread the threshold, and no spin–orbit coupling, which would lower it for a heavy open-shell atom. It isn't the ion energy at which sputtering begins, since an ion passes on only part of its energy, and that has to be turned outwards.", "check_against_measurements": "Three thresholds in r²SCAN were checked against electron-beam damage. A threshold's largest part is the energy to free an atom, which was checked by 24 elements' cohesive energies, without zero-point or spin–orbit terms. In r²SCAN those are a mean of 0.36 eV (6%) off, and the differences between elements 0.51 eV (25%), of which 94% have the right sign. The three thresholds meet the marks that were set beforehand, and those differences miss theirs, of 20%. Neither check has a surface of this sort, so it's unchecked.", "slab": "Zr₃₂F₁₆O₅₆, over 107 Å². The slab was cut from the bulk crystal, with 4 trilayers, of which the lowest is held. Water was split on it, at places that were sought with the learned potential PET-MAD and ranked in r²SCAN+rVV10, and each OH was then replaced by F. Its back has the same ending, which is held too. Its lattice is r²SCAN+rVV10's, from our DFT code. Its free atoms were relaxed in r²SCAN in VASP, to a largest force of 0.04 eV/Å.", "threshold_in_r²SCAN": {"eV": 13.6, "between_eV": [13.21, 13.94], "found": "as the middle of those two kicks, to within 2.7%", "the_Zr_leaves_just_above_it_as": "ZrF₂O"}, "the_kicked_atoms": {"about": "In r²SCAN, before the kick. Bonds are judged by distance, up to 1.25 times the covalent radii's sum, but none is counted between a compound's cations, and only one for an H on a non-metal. Bader's charges scatter by about 0.1 e between like atoms.", "kicked_mass_Da": 91.2, "depth_of_the_Zr_under_the_highest_atom_Å": 1.14, "bonds_to_the_rest_Å": {"Zr–O": [1.94, 2.05, 2.12, 2.18], "Zr–F": [2.11, 2.14]}, "in_the_way": "Going straight, a kicked Zr would pass 1.78 Å from F 101. They're 2.11 Å apart at rest, and their covalent radii sum to 2.32. That atom is carried off too.", "Bader_charges_e": {"the_kicked_Zr": 2.66, "mean_of_the_atoms_that_hold_it": {"F": -0.76, "O": -1.29}}, "the_slab's_gap_on_these_k_points_eV": 4.43}, "frozen_removal_energy": {"about": "The energy to take the kicked atoms far away with every atom frozen, theirs and the slab's, as single points on the r²SCAN structure. The slab and the free atoms are each neutral, and each the lowest that a few starting spins led to. The other methods start from r²SCAN's electronic states, and only rVV10 has long-range dispersion. Nothing relaxes, so it's more than a desorption energy.", "eV": {"r²SCAN": 24.42, "r²SCAN+rVV10": 24.74, "PBEsol": 24.93, "RPBE": 22.45, "HSE06": 25.0}, "the_methods": "agree that it costs energy", "spread_eV": 2.55, "spread_%_of_r²SCAN's": 10.4, "moments_in_r²SCAN_μB": {"free Zr": 4, "the slab that is left": 4.0}, "note": "That is r²SCAN's lowest state of the free atom, but the real one's has 2 unpaired electrons, by ASE's table."}, "trials_in_r²SCAN": [{"kick_eV": 11.23, "outcome": "the Zr turned back", "after_fs": 201, "steps_calculated": 82, "highest_rise_Å": 2.62, "drift_of_the_total_energy_%_of_the_kick": 3.2}, {"kick_eV": 13.21, "outcome": "the Zr turned back", "after_fs": 276, "steps_calculated": 121, "highest_rise_Å": 3.45, "drift_of_the_total_energy_%_of_the_kick": 3.8}, {"kick_eV": 13.94, "outcome": "ZrF₂O leaves", "after_fs": 264, "steps_calculated": 114, "highest_rise_Å": 4.78, "kinetic_energy_along_the_normal_eV": 0.58, "binding_that_remains_eV": 0.16, "spare_eV": 0.26, "drift_of_the_total_energy_%_of_the_kick": 2.4}, {"kick_eV": 20.69, "outcome": "ZrF₂O leaves", "after_fs": 135, "steps_calculated": 78, "highest_rise_Å": 5.03, "kinetic_energy_along_the_normal_eV": 7.32, "binding_that_remains_eV": 0.0, "spare_eV": 7.16, "drift_of_the_total_energy_%_of_the_kick": 1.1}, {"kick_eV": 34.49, "outcome": "ZrFO leaves", "after_fs": 98, "steps_calculated": 88, "highest_rise_Å": 5.75, "kinetic_energy_along_the_normal_eV": 15.61, "binding_that_remains_eV": 0.81, "spare_eV": 14.61, "gained_by_changes_of_spin_state_eV": 0.02, "drift_of_the_total_energy_%_of_the_kick": 0.8}], "the_slowest_flight_that_left": {"about": "In r²SCAN, after the kick of 13.94 eV. The rise, the kinetic energy and the pull are along the normal, for the centre of mass of the kicked atoms with any ligands that hung on them, less any that have broken away. Their moment is that within the PAW spheres, which hold only part of it.", "columns": ["fs", "rise_Å", "kinetic_energy_eV", "the_cell's_potential_energy_eV", "pull_back_eV_per_Å", "moment_μB"], "rows": [[9.81, 0.52, 11.8, 1.93, 6.29, 0.0], [21.28, 1.05, 8.82, 3.73, 4.84, 0.0], [34.53, 1.58, 6.3, 5.34, 4.74, 0.0], [47.63, 2.01, 4.45, 6.89, 3.53, 0.0], [68.25, 2.55, 1.98, 8.97, 5.28, 0.0], [98.56, 3.0, 0.68, 9.45, 1.17, 0.0], [141.26, 3.5, 0.32, 9.72, 2.88, 0.0], [186.18, 4.01, 1.11, 9.8, 2.36, 0.0], [235.54, 4.52, 0.61, 10.22, -0.44, 0.0]], "hardest_pull_eV_per_Å": 6.29, "at_a_rise_of_Å": 0.52, "as_ZrF₂O_comes_clear": {"angle_from_the_normal_deg": 28, "kinetic_energy_of_its_sideways_motion_eV": 0.16, "kinetic_energy_of_its_rotation_and_vibration_eV": 2.2, "kinetic_energy_of_the_slab_eV": 1.55, "largest_move_of_an_atom_of_the_slab_Å": 0.97}}, "least_energy_of_a_particle_that_could_give_the_kick": {"about": "By the kinematics of one elastic head-on collision, from the r²SCAN threshold. They hold only for one direct hit from behind the atom, as by an electron that has crossed a thin foil, and aren't thresholds for a plasma's ions.", "an_ion_eV": {"He": 84.3, "Ne": 22.9, "Ar": 16.0, "Kr": 13.6, "Xe": 14.0}, "an_electron_keV": 404.0}, "tests_of_the_method": {"The frozen removal energy in r²SCAN on a shifted 2×2 mesh": {"eV": 24.48, "difference_eV": 0.06, "difference_%": 0.3}}, "structure": {"about": "In Å, with atoms counted from 0.", "cell": [[10.255, 0.0, 0.0], [0.0, 10.464, 0.0], [0.0, 0.0, 24.5]], "symbols": ["F", "F", "F", "F", "O", "O", "O", "O", "F", "F", "F", "F", "Zr", "Zr", "Zr", "Zr", "Zr", "Zr", "Zr", "Zr", "O", "O", "O", "O", "O", "O", "O", "O", "O", "O", "O", "O", "O", "O", "O", "O", "Zr", "Zr", "Zr", "Zr", "Zr", "Zr", "Zr", "Zr", "O", "O", "O", "O", "O", "O", "O", "O", "O", "O", "O", "O", "O", "O", "O", "O", "Zr", "Zr", "Zr", "Zr", "Zr", "Zr", "Zr", "Zr", "O", "O", "O", "O", "O", "O", "O", "O", "O", "O", "O", "O", "O", "O", "O", "O", "Zr", "Zr", "Zr", "Zr", "Zr", "Zr", "Zr", "Zr", "F", "F", "F", "F", "O", "O", "O", "O", "F", "F", "F", "F"], "positions": [[4.083, 1.178, 2.0], [9.21, 6.41, 2.0], [9.21, 1.178, 2.001], [4.082, 6.41, 2.001], [9.414, 3.775, 2.249], [4.286, 3.775, 2.25], [4.286, 9.007, 2.25], [9.413, 9.007, 2.25], [1.43, 0.992, 2.605], [1.429, 6.222, 2.605], [6.557, 0.99, 2.606], [6.558, 6.223, 2.606], [3.063, 10.194, 3.159], [3.063, 4.962, 3.159], [8.192, 4.962, 3.159], [8.191, 10.194, 3.16], [0.014, 2.413, 3.381], [0.015, 7.645, 3.381], [5.142, 2.413, 3.381], [5.143, 7.645, 3.382], [1.687, 8.81, 3.772], [6.816, 3.578, 3.772], [1.687, 3.578, 3.772], [6.815, 8.811, 3.773], [3.662, 6.481, 4.479], [3.662, 1.249, 4.48], [8.79, 6.48, 4.48], [8.789, 1.249, 4.48], [9.201, 3.918, 4.792], [4.073, 3.918, 4.792], [4.073, 9.151, 4.793], [9.201, 9.15, 4.793], [0.892, 6.83, 5.277], [0.892, 1.598, 5.277], [6.02, 1.598, 5.277], [6.02, 6.831, 5.277], [2.493, 8.032, 5.703], [2.492, 2.8, 5.703], [7.62, 2.8, 5.703], [7.62, 8.032, 5.703], [4.767, 5.459, 6.133], [4.767, 0.227, 6.133], [9.894, 5.459, 6.133], [9.894, 0.227, 6.133], [1.287, 9.474, 6.499], [6.415, 4.242, 6.499], [1.287, 4.242, 6.499], [6.415, 9.474, 6.499], [3.198, 6.565, 7.087], [8.325, 6.566, 7.088], [3.198, 1.333, 7.087], [8.325, 1.333, 7.088], [3.654, 9.116, 7.393], [8.781, 9.116, 7.393], [3.654, 3.884, 7.393], [8.781, 3.884, 7.393], [5.562, 0.974, 7.988], [0.435, 6.206, 7.988], [0.435, 0.974, 7.988], [5.562, 6.206, 7.988], [2.089, 10.223, 8.351], [2.089, 4.991, 8.351], [7.216, 10.223, 8.351], [7.216, 4.991, 8.351], [4.355, 2.425, 8.781], [4.355, 7.657, 8.781], [9.483, 7.657, 8.781], [9.482, 2.425, 8.781], [5.972, 3.604, 9.192], [0.844, 8.836, 9.192], [5.972, 8.836, 9.192], [0.844, 3.604, 9.192], [2.771, 1.303, 9.704], [7.899, 1.303, 9.704], [7.898, 6.535, 9.705], [2.771, 6.535, 9.704], [3.204, 9.209, 10.0], [3.204, 3.976, 10.0], [8.331, 9.209, 10.0], [8.332, 3.976, 10.0], [5.14, 1.67, 10.741], [0.012, 6.902, 10.74], [0.012, 1.67, 10.74], [5.139, 6.902, 10.74], [6.832, 2.801, 11.103], [6.832, 8.033, 11.103], [1.705, 2.801, 11.103], [1.705, 8.033, 11.104], [3.773, 0.273, 11.347], [3.772, 5.505, 11.347], [8.9, 5.505, 11.347], [8.9, 0.273, 11.347], [5.438, 4.26, 11.848], [5.438, 9.493, 11.847], [0.31, 4.261, 11.847], [0.31, 9.493, 11.848], [2.532, 1.444, 12.265], [7.659, 1.444, 12.265], [7.659, 6.676, 12.265], [2.532, 6.676, 12.265], [7.904, 4.036, 12.487], [2.776, 9.268, 12.487], [2.776, 4.036, 12.487], [7.904, 9.269, 12.487]], "held_atoms": [0, 1, 2, 3, 4, 5, 6, 7, 8, 9, 10, 11, 12, 13, 14, 15, 16, 17, 18, 19, 20, 21, 22, 23, 24, 25, 26, 27], "kicked_atoms": [88], "direction_of_the_kick": [0, 0, 1], "moves_of_over_0.2_Å_by_the_end_of_the_trial_at_13.94_eV": {"O 45": [-0.14, -0.12, 0.23], "O 59": [-0.13, -0.05, 0.17], "Zr 63": [-0.13, -0.11, 0.26], "O 68": [-0.03, -0.06, 0.33], "O 69": [-0.18, 0.09, 0.03], "O 80": [0.23, -0.04, 0.94], "O 82": [0.16, -0.16, -0.02], "Zr 84": [-0.04, -0.02, 0.46], "Zr 85": [-0.02, -0.2, 0.04], "Zr 86": [0.06, -0.09, -0.24], "Zr 88": [1.09, -0.02, 4.78], "Zr 90": [0.12, -0.12, 0.19], "F 92": [-0.01, 0.39, 0.36], "F 93": [-0.5, -0.69, 3.62], "F 94": [0.11, -0.1, 0.21], "F 95": [0.01, -0.16, 0.28], "O 96": [0.72, -0.8, 4.16], "O 97": [0.57, 0.2, 0.24], "O 98": [0.26, 0.17, 0.12], "F 100": [-0.01, 0.19, 0.31], "F 101": [3.52, 2.77, 3.82], "F 102": [0.14, -0.45, -0.11], "F 103": [-0.67, 0.28, -0.2]}}, "run_times": ["r²SCAN relaxation in VASP (104 atoms): 657 s on 32 vCPUs (Intel Xeon).", "single point in VASP (r²SCAN), 7 runs (100 to 104 atoms): 114 to 2,761 s each on 32 vCPUs (AMD EPYC, Intel Xeon).", "single points of a free atom or molecule in VASP, in several spin states (r²SCAN), 4 runs (1 to 4 atoms): 161 to 1,186 s each on 16 vCPUs (AMD EPYC, Intel Xeon).", "a leg of a r²SCAN trajectory in VASP, 12 runs (104 atoms): 1,811 to 6,136 s each on 32 vCPUs (AMD EPYC, Intel Xeon).", "single points in VASP (r²SCAN, r²SCAN+rVV10, PBEsol, RPBE), 2 runs (103 to 104 atoms): 199 to 859 s each on 32 vCPUs (AMD EPYC).", "single points of a free atom or molecule in VASP, in several spin states (r²SCAN, r²SCAN+rVV10, PBEsol, RPBE) (1 atoms): 1,006 s on 16 vCPUs (AMD EPYC).", "r²SCAN single point in VASP, with Bader's charges by critic2 (104 atoms): 147 s on 32 vCPUs (AMD EPYC).", "single points in VASP (r²SCAN, HSE06), 2 runs (103 to 104 atoms): 850 to 5,273 s each on 32 vCPUs (AMD EPYC, Intel Xeon).", "single points of a free atom or molecule in VASP, in several spin states (r²SCAN, HSE06) (1 atoms): 779 s on 16 vCPUs (Intel Xeon)."]}